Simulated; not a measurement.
{"formula": "ZrNbSe4", "space_group": "C2/m", "property": "electric field gradients and quadrupole couplings", "method": {"name": "r²SCAN+rVV10", "program": "dft", "known_error": "In our tests on 74 crystals, 83 quadrupole couplings of various elements lay typically 10% from the measured ones, and within 25% four times in five, though small ones can be far off."}, "notes": ["The gradients are for atoms at rest. Vzz is the tensor's principal value of largest size. A coupling is the size of eQVzz/h, for the isotope's tabulated quadrupole moment Q (Stone, IAEA, INDC(NDS)-0833, 2021). A site's number counts its element's sites in the structure's order."], "caution": "Some of these results are doubtful; see the notes after them.", "values": {"sites": {"Zr": {"Vzz_1e21_V_per_m2": -4.76, "asymmetry": 0.33, "isotope": "91Zr", "quadrupole_coupling_size_MHz": 20.3, "highest_NQR_line_MHz": 5.95}, "Nb": {"Vzz_1e21_V_per_m2": -5.98, "asymmetry": 0.39, "Vzz_axis": "at 54° to its shortest bond (to Se)", "isotope": "93Nb", "quadrupole_coupling_size_MHz": 46.3, "highest_NQR_line_MHz": 7.61}, "Se1": {"Vzz_1e21_V_per_m2": -2.9, "asymmetry": 0.93}, "Se2": {"Vzz_1e21_V_per_m2": 2.7, "asymmetry": 0.02}}}, "structure": {"cell": {"a": 13.903, "b": 3.621, "c": 6.307, "beta": 116.6}, "sites": [["Zr", "2a", 0, 0, 0], ["Nb", "2d", 0, 0.5, 0.5], ["Se", "4i", 0.1292, 0, 0.7879], ["Se", "4i", 0.3694, 0, 0.6955]], "relaxed_in": "r²SCAN+rVV10", "starting_structure": "a guess, made by putting other elements into a structure that a learned potential had relaxed, and scaling its cell"}, "ground_state": {"method": "r²SCAN+rVV10", "program": "dft", "energy_above_hull_meV_per_atom": 60, "magnetic_order": "none"}, "notes_on_the_results": {"notes": ["By Löwdin's projections, Nb's d orbitals hold 3.97 electrons, and dxy + dx²−y² − (dxz + dyz)/2 − dz² is −0.09, with z along the axis of Vzz. These counts move charge from anions to cations, so they compare only between sites with like neighbours, and to about 0.03 electron. A positive imbalance makes Vzz more positive, but uneven p orbitals, which aren't counted, often outweigh it.", "At Zr, Se1 and Se2, a coarser mesh of k-points may change the gradient by up to a quarter, or by 0.04 × 10²¹ V/m² where it is small.", "Where the asymmetry is near 1, Vzz's sign and axis say little."]}, "run_times": {"this_property": ["r²SCAN+rVV10 single point with electric field gradients, 2 runs (6 atoms): 15 s (1,296 k-points) and 21 s (3,000 k-points) on 16 vCPUs (AMD EPYC).", "r²SCAN+rVV10 single point (6 atoms, 648 k-points): 12 s on 16 vCPUs (AMD EPYC).", "Together these used 13 vCPU-minutes."]}}